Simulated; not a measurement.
{"material": "Lu2NiSn6", "space_group": "Cmmm (65)", "method": "Plane-wave PAW DFT in our DFT code, on a perfect, fully ordered crystal, which may really be disordered, or stable only at another pressure or temperature. The main method, r²SCAN, relaxed it at 0 K within its space group, and searched its primitive cell for a lower electronic or magnetic state. Its Fermi surface is in r²SCAN, PBEsol, LAK (the meta-GGA of Lebeda, Aschebrock and Kümmel), HSE06 and r²SCAN with spin–orbit coupling, all from that structure and any moments, with no further search. Spin–orbit coupling is left out unless it's named. The interpolated bands were cut into sheets at a row of energies, for a thermal mean at 295 K, and Chambers's formula was summed over the electrons' semiclassical orbits on them, without magnetic breakdown. Except in any section on phonons, the scattering isn't calculated. Every state is assumed to have either the same mean free path λ or the same relaxation time, whose size then cancels from the weak-field Hall coefficient. In r²SCAN, PBEsol, HSE06 and r²SCAN with spin–orbit coupling the sheets are the program's coarser ones, since the run with the usual ones failed. The Hall tensors for assumed scattering in r²SCAN, PBEsol, HSE06 and r²SCAN with spin–orbit coupling, at 295 K, and any bands' parts of them, come instead from further runs, in which our own code summed the weak-field limit of Chambers's formula over the sheets' triangles, with no orbits. Those sheets were cut at the usual accuracy, though in PBEsol, HSE06 and r²SCAN with spin–orbit coupling without the program's optional refinement.", "definitions": "The Hall tensor R is that of E = (R B) × J, and is negative for electrons. Its mean is a third of its trace. The Hall density is 1/|eR|, from that mean, and counts the carriers only for a single round pocket. ρλ is the resistivity times an equal path, and its mean is that of the mean conductivity. The Hall mobility is the size of the mean R over the mean resistivity, so in an anisotropic metal it mixes directions. It's left out where the anisotropy is extreme, or puts it above the mobility for every choice of axes. The ballistic conductance is per area of the named plane. x lies along a, y in the plane of a and b, and z at right angles to both.", "tests": "Our tests, as shares of a Hall tensor's largest component (or of 0.5e-10 m³/C, if that is more), for assumed scattering: in the main method, finer meshes and sheets moved about 4,000 metals' tensors at 0 K by a median 0.3%, about one in 100 by over 10%, and the worst by 56%. Our own sum over the triangles stands in for the orbits where the usual sheets failed, where ρλ differs over tenfold between directions, or where the tensors at 0 and 295 K lie very far apart. In PBEsol, VASP with BoltzTraP2 repeated 131 cells of up to 8 atoms within a median 2.5% for equal paths and 5% for equal times, though a tenth were over about 20% off, and the worst 73%. The finer settings moved the mean transverse magnetoresistance at 100 T nm by a median 0.3% of itself and up to 20%, where it's over 0.001%. HSE06's k-mesh is twice as coarse as the others', and neither it nor the phonons' meshes were tested.", "lab_check": "Our Hall coefficients missed their lab check, which was fixed beforehand for equal paths. In 15 nonmagnetic compounds at room temperature, two of them silicides and none an aluminide, the main method's differed from the measured ones by a median 59%, with one sign wrong, and 5 of 14 elements' signs were wrong too. For equal times the compounds' differed by 57%, with no sign wrong. With the phonons' own scattering they differed by 39%, with no sign wrong, in the 14 that gave a value. Most of the measurements are of films or were read off figures, and three doubtful ones were left out. Other studies of three of our worst misses, which we looked for only afterwards, differ from those used by up to tenfold and lie nearer to ours, so these figures may overstate our errors up to twofold.", "doubts": ["Some of these results are doubtful; see the notes after them."], "with_the_phonons'_scattering": "Its phonons weren't calculated, so its stability is unchecked too.", "Hall_coefficient_at_295_K_for_assumed_scattering_1e-10_m3_C": {"r²SCAN": {"equal_mean_free_paths": {"field along a": 5.39, "field along b": 1.64, "field along c": 4.06, "mean": 3.7}, "equal_relaxation_times": {"field along a": 2.08, "field along b": -0.08, "field along c": 0.194, "mean": 0.731}}, "PBEsol": {"equal_mean_free_paths": {"field along a": 5.37, "field along b": 1.46, "field along c": 3.54, "mean": 3.46}, "equal_relaxation_times": {"field along a": 2.48, "field along b": 0.139, "field along c": 0.206, "mean": 0.943}}, "LAK": {"equal_mean_free_paths": {"field along a": 6.0, "field along b": 1.69, "field along c": 3.55, "mean": 3.75}, "equal_relaxation_times": {"field along a": 2.03, "field along b": -0.144, "field along c": -0.098, "mean": 0.596}}, "HSE06": {"equal_mean_free_paths": {"field along a": 5.16, "field along b": 1.81, "field along c": 3.48, "mean": 3.48}, "equal_relaxation_times": {"field along a": 1.84, "field along b": -0.125, "field along c": 0.215, "mean": 0.644}}, "r²SCAN with spin–orbit coupling": {"equal_mean_free_paths": {"field along a": 6.0, "field along b": 1.9, "field along c": 4.0, "mean": 3.97}, "equal_relaxation_times": {"field along a": 2.31, "field along b": -0.06, "field along c": 1.23, "mean": 1.16}}}, "its_mean_for_equal_paths": {"sign": "All 5 methods with a value have it positive, though they share that assumption.", "range_across_methods_1e-10_m3_C": 0.51, "as_percent_of_their_mean_size": 14.0}, "from_that_mean": {"r²SCAN": {"sign": "as of holes", "Hall_density_1e22_per_cm3": 1.69, "Hall_density_per_atom": 0.394, "Hall_mobility_for_each_nm_of_path_cm2_V_s": 1.98}, "PBEsol": {"sign": "as of holes", "Hall_density_1e22_per_cm3": 1.81, "Hall_density_per_atom": 0.421, "Hall_mobility_for_each_nm_of_path_cm2_V_s": 1.92}, "LAK": {"sign": "as of holes", "Hall_density_1e22_per_cm3": 1.67, "Hall_density_per_atom": 0.389, "Hall_mobility_for_each_nm_of_path_cm2_V_s": 1.97}, "HSE06": {"sign": "as of holes", "Hall_density_1e22_per_cm3": 1.79, "Hall_density_per_atom": 0.418, "Hall_mobility_for_each_nm_of_path_cm2_V_s": 1.86}, "r²SCAN with spin–orbit coupling": {"sign": "as of holes", "Hall_density_1e22_per_cm3": 1.57, "Hall_density_per_atom": 0.367, "Hall_mobility_for_each_nm_of_path_cm2_V_s": 2.07}}, "by_band_in_r²SCAN_for_equal_paths": {"about": "The bands near the Fermi level, upwards in energy, but for those with next to no part. Two that a screw axis sticks together on a face of the zone count as one.", "bands": [{"percent_of_the_conductivity": 1.8, "part_of_the_mean_Hall_coefficient_1e-10_m3_C": 0.749}, {"percent_of_the_conductivity": 30.1, "part_of_the_mean_Hall_coefficient_1e-10_m3_C": 5.65}, {"percent_of_the_conductivity": 41.2, "part_of_the_mean_Hall_coefficient_1e-10_m3_C": -1.65}, {"percent_of_the_conductivity": 26.9, "part_of_the_mean_Hall_coefficient_1e-10_m3_C": -1.06}]}, "magnetoresistance": {"about": "The rise of the resistivity in a field, in % and to no finer than 0.001, for equal paths. It depends only on the field times the path. A mean is over fields and currents along x, y and z. These values have no lab check.", "transverse_mean": {"r²SCAN": {"100 T nm": 3.1, "1000 T nm": 78.0}, "PBEsol": {"100 T nm": 3.2, "1000 T nm": 80.0}, "LAK": {"100 T nm": 3.0, "1000 T nm": 77.0}, "HSE06": {"100 T nm": 3.2, "1000 T nm": 79.0}, "r²SCAN with spin–orbit coupling": {"100 T nm": 2.6, "1000 T nm": 76.0}}, "longitudinal_mean": {"r²SCAN": {"100 T nm": 1.4, "1000 T nm": 22.0}, "PBEsol": {"100 T nm": 1.4, "1000 T nm": 22.0}, "LAK": {"100 T nm": 1.4, "1000 T nm": 22.0}, "HSE06": {"100 T nm": 1.5, "1000 T nm": 22.0}, "r²SCAN with spin–orbit coupling": {"100 T nm": 1.2, "1000 T nm": 21.0}}, "in_r²SCAN_at_100_T_nm": {"field along x": {"current along x": 0.83, "current along y": 3.9, "current along z": 1.5}, "field along y": {"current along x": 2.3, "current along y": 2.2, "current along z": 2.6}, "field along z": {"current along x": 2.5, "current along y": 5.9, "current along z": 1.2}}}, "Fermi_surface": {"r²SCAN": {"rho_lambda_1e-16_ohm_m2": {"along a": 13.2, "along b": 41.0, "along c": 16.5, "mean": 18.7}, "mean_speed_1e5_m_s": 8.51, "ballistic_conductance_1e15_S_m2": {"(001)": 0.438, "(100)": 0.506, "(010)": 0.233, "(110)": 0.499, "(101)": 0.457, "(011)": 0.434, "(111)": 0.454}}, "PBEsol": {"rho_lambda_1e-16_ohm_m2": {"along a": 12.6, "along b": 38.5, "along c": 16.3, "mean": 18.0}, "mean_speed_1e5_m_s": 7.83, "ballistic_conductance_1e15_S_m2": {"(001)": 0.444, "(100)": 0.524, "(010)": 0.246, "(110)": 0.518, "(101)": 0.471, "(011)": 0.44, "(111)": 0.469}}, "LAK": {"rho_lambda_1e-16_ohm_m2": {"along a": 13.5, "along b": 43.9, "along c": 16.5, "mean": 19.0}, "mean_speed_1e5_m_s": 8.73, "ballistic_conductance_1e15_S_m2": {"(001)": 0.438, "(100)": 0.494, "(010)": 0.223, "(110)": 0.488, "(101)": 0.449, "(011)": 0.433, "(111)": 0.446}}, "HSE06": {"rho_lambda_1e-16_ohm_m2": {"along a": 13.2, "along b": 40.5, "along c": 16.7, "mean": 18.7}, "mean_speed_1e5_m_s": 9.68, "ballistic_conductance_1e15_S_m2": {"(001)": 0.436, "(100)": 0.506, "(010)": 0.236, "(110)": 0.5, "(101)": 0.454, "(011)": 0.432, "(111)": 0.451}}, "r²SCAN with spin–orbit coupling": {"rho_lambda_1e-16_ohm_m2": {"along a": 13.5, "along b": 42.6, "along c": 16.9, "mean": 19.2}, "mean_speed_1e5_m_s": 8.21, "ballistic_conductance_1e15_S_m2": {"(001)": 0.426, "(100)": 0.493, "(010)": 0.226, "(110)": 0.487, "(101)": 0.445, "(011)": 0.422, "(111)": 0.443}}}, "at_0_K": {"Hall_coefficient_1e-10_m3_C": {"r²SCAN": {"equal_mean_free_paths": {"field along a": 5.51, "field along b": 1.63, "field along c": 4.74, "mean": 3.96}, "equal_relaxation_times": {"field along a": 2.26, "field along b": -0.04, "field along c": 0.253, "mean": 0.825}}}, "largest_change_of_a_component_with_finer_meshes_and_sheets_in_r²SCAN": {"equal_mean_free_paths": {"1e-10_m3_C": 0.018, "percent_of_the_largest_component": 0.3}, "equal_relaxation_times": {"1e-10_m3_C": 0.016, "percent_of_the_largest_component": 0.7}}}, "copper_calculated_likewise": {"Hall_coefficient_at_295_K_1e-10_m3_C": {"with_the_phonons'_scattering": {"r²SCAN": -0.399, "PBEsol": -0.389, "RPBE": -0.477}, "equal_mean_free_paths": {"r²SCAN": -0.357, "PBEsol": -0.358, "LAK": -0.35, "HSE06": -0.375}, "equal_relaxation_times": {"r²SCAN": -0.452, "PBEsol": -0.453, "LAK": -0.444, "HSE06": -0.472}}, "transverse_magnetoresistance_at_100_T_nm_percent": {"r²SCAN": 0.027, "PBEsol": 0.027, "LAK": 0.027, "HSE06": 0.028}}, "structure_in_r²SCAN": {"conventional_cell": {"lengths_A": [4.3034, 22.4179, 4.3546], "angles_deg": [90.0, 90.0, 90.0]}, "primitive_vectors_A": [[2.1517, -11.209, 0.0], [2.1517, 11.209, 0.0], [0.0, 0.0, 4.3546]], "fractional_sites": [["Lu", 0.8228, 0.1772, 0.0], ["Lu", 0.1772, 0.8228, 0.0], ["Ni", 0.5, 0.5, 0.5], ["Sn", 0.5698, 0.4302, 0.0], ["Sn", 0.4302, 0.5698, 0.0], ["Sn", 0.9294, 0.0706, 0.5], ["Sn", 0.0706, 0.9294, 0.5], ["Sn", 0.7052, 0.2948, 0.5], ["Sn", 0.2948, 0.7052, 0.5]]}, "notes_on_the_results": {"doubts": ["In HSE06 the program warned of a possible lower state, with a gap or unpaired spins, though true metals can get that warning too. None was searched for.", "For a field along at least one axis, the Hall coefficient's sign depends on the scattering.", "In r²SCAN its ρλ differs 3.1-fold between directions, so a polycrystal's Hall coefficient can lie far from this mean."]}, "run_times": ["r²SCAN relaxation of the crystal, with a search for lower electronic states, in our DFT code (9 atoms): 571 s on 32 vCPUs (Intel Xeon).", "r²SCAN Fermi sheets at 295 K, with their orbits in a magnetic field, in our DFT code, in which at least one calculation stopped for want of memory: 185 s on 16 vCPUs (Intel Xeon).", "r²SCAN Fermi sheets at 295 K, with their orbits in a magnetic field, in our DFT code (9 atoms): 104 s on 16 vCPUs (Intel Xeon).", "r²SCAN Fermi sheets at 0 K, with their orbits in a magnetic field, in our DFT code, 2 runs (9 atoms): 46 to 103 s each on 16 vCPUs (AMD EPYC, AMD EPYC 9R45).", "PBEsol Fermi sheets at 295 K, with their orbits in a magnetic field, in our DFT code, in which at least one calculation stopped for want of memory: 237 s on 16 vCPUs (Intel Xeon).", "PBEsol Fermi sheets at 295 K, with their orbits in a magnetic field, in our DFT code (9 atoms): 167 s on 16 vCPUs (Intel Xeon).", "LAK Fermi sheets at 295 K, with their orbits in a magnetic field, in our DFT code (9 atoms): 484 s on 16 vCPUs (AMD EPYC 9755).", "HSE06 Fermi sheets at 295 K, with their orbits in a magnetic field, in our DFT code, in which at least one calculation stopped for want of memory: 423 s on 16 vCPUs (AMD EPYC).", "HSE06 Fermi sheets at 295 K, with their orbits in a magnetic field, in our DFT code (9 atoms): 105 s on 16 vCPUs (Intel Xeon).", "r²SCAN with spin–orbit coupling Fermi sheets at 295 K, with their orbits in a magnetic field, in our DFT code, in which at least one calculation stopped for want of memory: 521 s on 16 vCPUs (AMD EPYC 9755).", "r²SCAN with spin–orbit coupling Fermi sheets at 295 K, with their orbits in a magnetic field, in our DFT code (9 atoms): 146 s on 16 vCPUs (AMD EPYC).", "r²SCAN Fermi sheets at 295 K, for the sum over their triangles, in our DFT code (9 atoms): 620 s on 16 vCPUs (Intel Xeon).", "PBEsol Fermi sheets at 295 K, for the sum over their triangles, in our DFT code (9 atoms): 57 s on 16 vCPUs (AMD EPYC).", "HSE06 Fermi sheets at 295 K, for the sum over their triangles, in our DFT code (9 atoms): 305 s on 16 vCPUs (AMD EPYC).", "r²SCAN with spin–orbit coupling Fermi sheets at 295 K, for the sum over their triangles, in our DFT code (9 atoms): 406 s on 16 vCPUs (Intel Xeon)."]}